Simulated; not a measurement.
{"formula": "CaH2", "space_group": "Pnma", "property": "point defect", "of": {"defect": "interstitial Cu"}, "method": {"name": "r²SCAN supercell at one k-point, searched from several starting structures in PBEsol, corrected for its size, and set against HSE06's band edges", "program": "VASP 6.6.1, with our DFT code for the band edges and the permittivity, and pydefect 0.10.1 for the correction", "known_error": "Twenty-nine levels of Ti to Cu, nearly all in tetrahedral semiconductors, were 0.2 eV from measured ones on average, but both in gaps of over 3.5 eV were 0.8 too high; formation energies were 0.5 eV off for Schottky and Frenkel pairs, nearly all in halides, and a like calculation of neutral oxygen vacancies was 0.8 eV off."}, "notes": ["Charges from +3 to −1 were calculated, in a supercell of 72 atoms whose images lie 9.6 Å apart. There, at one mean-value k-point, away from Γ, VASP relaxed 16 defect structures with PBEsol, and then, with r²SCAN, the best at each charge that the defect held. A relaxation stops, often at its first step in the second functional, once it is predicted to gain under 4 meV more in the first or 8 meV in the second, and that gain is counted. One that runs out of steps may have up to 50 meV left. The size correction (after Kumagai and Oba) uses a static permittivity of 10.5 to 11.1 by axis.", "The remaining notes are on the crystal's structure and ground state.", "The gap in r²SCAN is typically 20 to 30% too narrow, by our tests."], "caution": "The crystal's structure or ground state is in some doubt; see the notes after the results.", "structure": {"cell": {"a": 5.888, "b": 3.555, "c": 6.759}, "sites": [["Ca", "4c", 0.2392, 0.25, 0.1111], ["H", "4c", 0.3557, 0.25, 0.4278], ["H", "4c", 0.4737, 0.25, 0.8238]], "relaxed_in": "r²SCAN", "starting_structure": "a measured one from the Crystallography Open Database"}, "values": {"host_band_gap_eV": 4.05, "stable_charges": null, "transition_levels": [{"charges": "+3/+2", "above_valence_band_eV": 0.3, "below_conduction_band_eV": 3.75}, {"charges": "+2/+1", "above_valence_band_eV": 0.83, "below_conduction_band_eV": 3.22}, {"charges": "+1/-1", "above_valence_band_eV": null, "below_conduction_band_eV": null}], "formation_energy_with_fermi_level_at_valence_band_top_eV": {"+3": -1.91, "+2": -1.6, "+1": -0.77, "0": null, "-1": 6.27}, "formation_energy_with_fermi_level_in_mid_gap_eV": 1.26, "growth_for_these_energies": {"favours_the_defect": "most", "chemical_potentials_from_elements_at_0_K_eV": {"Cu": -0.02}, "in_equilibrium_with": ["H₂ gas at 1000 K and 1 bar", "solid CaCu₅ from the Materials Project"]}, "unpaired_electrons": {"+3": 0, "+2": 1, "+1": 0, "-1": 0}}, "ground_state": {"method": "r²SCAN", "program": "our DFT code", "energy_above_hull_meV_per_atom": 0, "magnetic_order": "none"}, "notes_on_the_results": {"notes": ["Aligned by the mean electrostatic potential, HSE06's valence-band top lies 0.34 eV below r²SCAN's, and its conduction-band bottom 0.21 eV above r²SCAN's, whose gap is 3.50 eV with the supercell's settings. Unless it is said below, a deep level stays put while those edges move, so its depth changes by that edge's shift.", "At a charge of +1, it has 4 H at 1.61 to 1.64 Å. At a charge of +2, with one unpaired electron and 48% of the atoms' spin on one Cu, it has 5 H at 1.59 to 1.66 Å. At a charge of +3, it has 5 H at 1.52 to 1.61 Å. At a charge of −1, it has 3 H at 1.75 to 1.92 Å, and one H atom has moved 1.6 Å off its site.", "From its element at 0 K, whatever else that would form, it costs 0.02 eV less.", "Where Cu has a partly filled d or f shell, its levels are less sure, since r²SCAN misplaces such a shell. At a charge of −1, besides the usual starting structures, one of the structures began with this Cu in the void that it takes at a charge of +1. No such starting structure gave a lower state that holds its charge.", "H₂ is taken as no richer than at 1000 K and 1 bar, and all else is at 0 K. With the Fermi level near enough to the valence-band top its energy is below zero, so it would form until it had pushed the Fermi level back.", "The size correction reaches 2.1 eV, so the energy at a charge of +3 is less sure. The level (+3/+2) lies inside r²SCAN's own valence band, and would leave the gap if it moved with that edge to HSE06's. By this method, the last hole at a charge of +3 is bound hardly more deeply, if at all, than one that traps itself in the perfect crystal, which gains 0.31 eV with its self-interaction avoided. So it may belong or pass to the host, and that charge may not be stable. Each charge's spin was chosen at a k-point that splits degenerate levels, and in PBEsol unless another came close there, so a higher one may be the true one. Only its likeliest places were calculated, so a lower one may have been missed. Only the nearest neighbours are listed, so longer bonds may be left out. HSE06 often makes so wide a gap too narrow, by a few tenths of an eV or, in the widest, by over 2 eV, so levels may lie further from one edge or both than is given, and one just inside the true gap may be missed. The edges' error also passes into the formation energies of charged states, and of those with a shallow or localised carrier.", "At some charges this defect may be lower with a carrier that traps itself beside it, since such a trap wasn't sought at every charge. So the values that this is likeliest to change aren't given, and the others are for the structures that were found.", "The remaining notes are on the crystal's structure and ground state.", "Only estimates put some other structures of this formula higher, so one may still be lower. They rest partly on a stored DFT result in VASP's r²SCAN, shifted by a fit to the scale of our DFT code's r²SCAN, and partly on a structure that a learned potential relaxed, and DFT didn't."]}, "run_times": {"this_property": ["Our DFT code, r²SCAN single point (12 atoms, 60 k-points): 5 s on 4 vCPUs (AMD EPYC).", "Our DFT code, HSE06 single point with band energies (12 atoms, 54 k-points, bands at 5 k-points): 27 s on 16 vCPUs (AMD EPYC).", "Our DFT code, r²SCAN single point with band energies (12 atoms, 160 k-points, bands at 4 k-points): 8 s on 4 vCPUs (AMD EPYC).", "Our DFT code, r²SCAN DFPT Γ-point phonons, permittivity and Born charges with their ground state (12 atoms, 60 k-points, further k-points of its own for the field's response): 12 s on 16 vCPUs (AMD EPYC).", "pydefect, finite-size charge corrections, 19 runs: 2 to 4 s each on 4 vCPUs (AMD EPYC), summing to 53 s.", "Its runs, timed or not, include those on the perfect crystal, and any on an element, but not those behind its hull of competing phases."]}}